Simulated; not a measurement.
{"formula": "SeF", "space_group": "P1", "property": "refractive index and optical absorption", "method": {"name": "r²SCAN+rVV10 by independent particles, moved to HSE06's gap, without excitons, local fields, phonons or spin–orbit coupling", "program": "dft", "known_error": "In our tests on 54 crystals with direct gaps over 1.2 eV, it missed the refractive index measured below the gap by 3% on average, while Abbe numbers were about a quarter too high, and absorption near the edge was often only half the measured."}, "notes": ["Local fields would lower the index and the absorption most for light polarised perpendicular to its chains.", "The onsets share the error of HSE06's gap. In our tests on 150 semiconductors to which it gave 1 to 4 eV, HSE06 missed the measured gap by 0.3 eV on average, and was up to about 1 eV too narrow in ionic ones.", "Coordinates of k are in the reciprocal axes of the conventional cell.", "The remaining notes are on the crystal's structure and ground state.", "The gap of a halide in r²SCAN+rVV10 is typically 25 to 35% too narrow, by our tests."], "caution": "Some of these results are doubtful; see the notes after them.", "structure": {"cell": {"a": 4.829, "b": 4.787, "c": 7.828, "alpha": 83.24, "beta": 105.32, "gamma": 105.54}, "sites": [["Se", "1a", 0, 0, 0], ["Se", "1a", 0.0265, 0.775, 0.4117], ["Se", "1a", 0.4498, 0.3636, 0.0474], ["Se", "1a", 0.6541, 0.2483, 0.8352], ["F", "1a", 0.1602, 0.5999, 0.6083], ["F", "1a", 0.2546, 0.6158, 0.3177], ["F", "1a", 0.3149, 0.0753, 0.4343], ["F", "1a", 0.8713, 0.9621, 0.5348]], "relaxed_in": "r²SCAN+rVV10", "starting_structure": "a calculated one from the Alexandria database"}, "values": {"refractive_index_at_long_wavelengths": 2.16, "electronic_permittivity": 4.67, "refractive_index_at_589_nm": 2.45, "refractive_index_at_589_nm_by_polarisation": {"at 27° from c": 2.11, "at 26° from b": 2.22, "at 7° from a": 2.95}, "birefringence_at_long_wavelengths": 0.469, "birefringence_at_589_nm": 0.838, "abbe_number": null, "onset_of_direct_absorption_at_1_per_μm_eV": 2.26, "onset_above_band_gap_eV": 0.32, "onset_of_direct_absorption_at_10_per_μm_eV": 2.52, "direct_absorption_at_589_nm_per_μm": 0, "efficiency_of_an_ideal_solar_cell_0.5_μm_thick_by_direct_absorption_percent": 14.3}, "ground_state": {"method": "r²SCAN+rVV10", "program": "dft", "energy_above_hull_meV_per_atom": 50, "magnetic_order": "none"}, "notes_on_the_results": {"notes": ["Every transition is moved up by 0.63 eV, which makes the least direct gap 2.26 eV, as in HSE06. The band gap in HSE06 is 1.94 eV, and without phonons nothing is absorbed between the two.", "The transition across r²SCAN+rVV10's least direct gap, at the zone-boundary point k = (0.5, 0, −0.5), is allowed: its Kane energy 2|p|²/m is 1.25 eV, as a mean over polarisations.", "Some polarisation reaches 1 per μm at 2.26 eV, and at 2.55 eV all of them do, a spread of 0.29 eV. The first polarisation lies at 5° from a and the last nearly perpendicular to the ab plane, 87° apart.", "Up to 9 eV, the mean ε₂, smoothed by 0.1 eV, has peaks of 3.9 at 3.4 eV, 3.5 at 4.5 eV, 4.3 at 7.1 eV and 3.8 at 8.1 eV.", "The mean index rises by 0.2247 from 656 to 486 nm, for an Abbe number of 6.5, which doesn't count, since the crystal absorbs at or near those wavelengths.", "Sunlight (AM1.5G) offers 16.0 mA/cm² above the band gap of 1.94 eV, of which a film 500 nm thick on a mirror, with no reflection at its front, absorbs 9.5 by direct transitions. With only the radiative loss of a perfect absorber with that gap, a film's efficiency would be 14.3%. With so indirect a gap a real film also absorbs with a phonon's help, as silicon does, and could be far more efficient.", "Spin–orbit coupling, which is left out, narrows the band gap by 0.10 eV, and may move the onsets by as much.", "The remaining notes are on the crystal's structure and ground state.", "The crystal's relaxation moved far from the starting structure.", "Another structure of this formula, one from Alexandria in space group P1 too but with its atoms arranged differently, lies 17 meV per atom below the crystal."]}, "run_times": {"this_property": ["HSE06 single point with band energies (8 atoms, 108 k-points, bands at 4 k-points): 41 s on 16 vCPUs (Intel Xeon).", "r²SCAN+rVV10 single point with independent-particle optics (8 atoms, 108 k-points, 79 bands, k·p interpolation between the k-points): 74 s on 4 vCPUs (Intel Xeon).", "r²SCAN+rVV10 single point with independent-particle optics (8 atoms, 108 k-points, 1 k-point for the optics, 14 empty bands): 58 s on 4 vCPUs (Intel Xeon).", "Together these used 20 vCPU-minutes."]}}